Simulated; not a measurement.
{"formula": "Rb3RuH7", "space_group": "Fmm2", "property": "Bader charges", "method": {"name": "r²SCAN, with Bader's analysis of the density", "program": "our DFT code", "known_error": "In our tests on over 100 crystals, our DFT code's and VASP's mean charges of an element differed by 0.01 e in the median, and by about 0.3 e at most, in perchlorates, where our DFT code's match a calculation with all the electrons."}, "notes": ["Sites are numbered by element in the order of the structure's list, and are given only where an element's atoms differ by 0.05 e or more.", "A Bader charge is not an oxidation state: in a salt it's usually smaller, and in an alloy it also counts how the atoms share the space.", "Our own script averages the atoms' charges, and gives any maximum of the density on a bond between two like atoms of a non-metal or metalloid to those atoms.", "The remaining notes are on the crystal's structure and ground state.", "The gap in r²SCAN is typically 20 to 30% too narrow, by our tests."], "structure": {"cell": {"a": 8.659, "b": 9.222, "c": 8.499}, "sites": [["Rb", "4a", 0, 0, 0], ["Rb", "8b", 0.25, 0.25, 0.2385], ["Ru", "4a", 0, 0, 0.4839], ["H", "4a", 0, 0, 0.6811], ["H", "8c", 0, 0.1873, 0.4841], ["H", "8d", 0.1072, 0, 0.325], ["H", "8d", 0.1848, 0, 0.5373]], "relaxed_in": "r²SCAN", "starting_structure": "a calculated one from the Alexandria database"}, "values": {"mean_charges_e": {"Rb": 0.8, "Ru": 0.42, "H": -0.4}, "charges_of_unlike_sites_e": {"H1": -0.4, "H2": -0.49, "H3": -0.34, "H4": -0.38}, "mean_basin_volumes_Å3": {"Rb": 27.7, "Ru": 17.5, "H": 9.9}}, "ground_state": {"method": "r²SCAN", "program": "our DFT code", "energy_above_hull_meV_per_atom": 0, "magnetic_order": "none"}, "repeats": [{"of": "Bader's analysis", "report": ["The program critic2 divided VASP's r²SCAN density of our DFT code's structure among the atoms by Bader's method.", "Bader charges, in e, as each element's mean: Rb +0.80, Ru +0.37 and H −0.40.", "Where an element's atoms differ, their charges by site are: H1 −0.40, H2 −0.48, H3 −0.33 and H4 −0.38."]}], "run_times": {"this_property": ["Our DFT code, r²SCAN single point with Bader charges (11 atoms, 6×6×6 k-mesh): 28 s on 4 vCPUs (Intel Xeon)."]}}